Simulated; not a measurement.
{"formula": "ScPd4Ag", "space_group": "C2/m", "property": "relaxed structure and formation energy", "method": {"name": "r²SCAN", "program": "dft", "known_error": "On alloys and other crystals with few anions or none in our tests, it missed measured formation enthalpies by 0.05 eV per atom and volumes by 1.5% on average. Its competing phases and elements may have used any of our builds. Put on one zero, their energies agreed within 0.13 meV per atom in nine of ten, but about one magnetic run in fifty ended in another state."}, "notes": ["A learned potential took the relaxation's first steps, and DFT finished it. No distortion of lower symmetry was looked for, except any that an order of spins or orbitals brings, so the crystal may be unstable against one.", "The hull is built from a list of measured and predicted phases of these elements, in the same method. Most of those were relaxed by a learned potential and then loosely by DFT, which in a few left the potential's cell as it was.", "In our tests the cohesive energies of 22 transition metals missed by 0.4 eV per atom on average, and a compound carries its elements' errors in proportion.", "The states at the Fermi level are averaged over about 0.1 eV.", "A label such as Pd1 counts that element's sites, in the structure's order.", "The formation energy is relative to hcp Sc (ferromagnetic in r²SCAN, unlike the real metal; the moments lower that metal by about 40 meV per Sc atom), fcc Pd (ferromagnetic in r²SCAN, unlike the real metal; the moments lower that metal by about 10 meV per Pd atom) and fcc Ag.", "Our list of phases has no other structure of this formula, so none was compared."], "values": {"formation_energy_eV_per_atom": -0.529, "energy_above_hull_meV_per_atom": 76, "cohesive_energy_eV_per_atom": 4.41, "band_gap_eV": 0.0, "states_at_fermi_level_per_eV_per_atom": 0.37, "unenhanced_sommerfeld_coefficient_mJ_per_K2_per_mol_of_atoms": 0.86, "density_g_per_cm3": 10.08, "volume_Å3_per_atom": 15.88, "magnetic_order": "none", "dimensions_of_bonding": 3, "is_polar": false, "nearest_neighbours_Å": {"Sc–Pd": 2.78, "Pd–Ag": 2.8}, "neighbours": {"Sc": "10 Pd (4 at 2.78, 4 at 2.80 and 2 at 2.86 Å) and 2 Ag at 2.86 Å [cuboctahedron]", "Pd1": "2 Ag at 2.80 Å, 7 Pd at 2.80 to 2.89 Å and 3 Sc (2 at 2.80 and 1 at 2.86 Å) [cuboctahedron]", "Pd2": "2 Sc at 2.78 Å, 7 Pd at 2.80 to 2.89 Å and 3 Ag (2 at 2.81 and 1 at 2.87 Å) [cuboctahedron]", "Ag": "10 Pd (4 at 2.80, 4 at 2.81 and 2 at 2.87 Å) and 2 Sc at 2.86 Å [cuboctahedron]"}, "shortest_distances_of_other_pairs_Å": {"Sc–Sc": 3.89, "Ag–Ag": 3.89}, "lowest_mixture_of_other_formulas": [{"formula": "ScPd3", "space_group": "Pm-3m", "share_of_atoms": 0.444, "formation_energy_eV_per_atom": -0.867, "structure_is_from": "the Materials Project"}, {"formula": "ScPd5", "space_group": "Cmmm", "share_of_atoms": 0.333, "formation_energy_eV_per_atom": -0.607, "structure_is_from": "OQMD"}, {"formula": "PdAg3", "space_group": "P4/mmm", "share_of_atoms": 0.222, "formation_energy_eV_per_atom": -0.075, "structure_is_by_analogy": true}], "energy_above_that_mixture_meV_per_atom": 76}, "structure": {"cell": {"a": 9.021, "b": 3.887, "c": 5.73, "beta": 108.45}, "sites": [["Sc", "2a", 0, 0, 0], ["Pd", "4i", 0.3346, 0, 0.1683], ["Pd", "4i", 0.3349, 0, 0.6727], ["Ag", "2c", 0, 0, 0.5]], "relaxed_in": "r²SCAN", "before_relaxation": {"source": "a calculated one from the Alexandria database", "space_group": "C2/m", "cell": {"a": 9.094, "b": 3.94, "c": 5.77, "beta": 108.39}, "sites": [["Sc", "2a", 0, 0, 0], ["Pd", "4i", 0.334, 0, 0.1679], ["Pd", "4i", 0.3349, 0, 0.6728], ["Ag", "2c", 0, 0, 0.5]]}}, "notes_on_the_results": {"notes": ["No lower state came from starting with parallel spins."]}, "run_times": {"relaxation_and_ground_state": ["The learned potential PET-MAD, first guess at the structure, which DFT may not use (6 atoms): 23 s on 4 vCPUs (Intel Xeon).", "r²SCAN single point, 5 runs (6 atoms): from 6 s (108 k-points, spin-polarised) to 14 s (972 k-points) on 4 vCPUs (AMD EPYC), summing to 48 s.", "r²SCAN relaxation (6 atoms, 450 k-points, 5 steps): 9 s on 16 vCPUs (AMD EPYC).", "r²SCAN single point with band energies (6 atoms, 480 k-points, bands at 596 k-points): 13 s on 16 vCPUs (AMD EPYC).", "Together these used 11 vCPU-minutes."]}}